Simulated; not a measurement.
{"film": "amorphous In–Ga–Zn oxide (In:Ga:Zn = 1:2:1)", "defect": "one added H", "method": "Plane-wave PAW DFT in VASP 6.6.1, with the potentials In_d, Ga_d_GW, Zn, O and H, at 450 eV, in a periodic amorphous cell of about 72 metal atoms, made self-consistent at the one k-point (¼, ¼, ¼). Each run begins with a rough one in PBEsol, which in a charged cell gives a BRMIX warning, as it starts from neutral atoms. Every run is a single point at a structure that r²SCAN relaxed in our DFT code, in a cell that a learned potential had quenched. A defect's structure is a minimum from a search about one site. It needn't be the lowest there, nor its charge the stable one. The cell has one defect for about 100 O, and a uniform background cancels any charge. Its O are matched to the perfect film's by the least movement, which also names any vacant site, and a distance from the defect is from the nearest of that site and its H. r²SCAN and LAK are meta-GGAs, and HSE06 is a screened hybrid. A quadrupole coupling, as NMR sees it, is C_Q = eQV_zz/h, where V_zz is the largest principal value in size of the electric field gradient at the nucleus, with the atoms at rest and no spin. η is that tensor's asymmetry, from 0 to 1, and near 1 the sign of C_Q means little. Q is 2.85783 for ²H, −25.58 for ¹⁷O, 772 for ¹¹⁵In, 107 for ⁷¹Ga and 122 for ⁶⁷Zn, in mb (Pyykkö, Mol. Phys. 116, 1328, 2018), the last good to 8%. The cores are frozen, so their polarisation is left out. The atoms described are any H, any hydroxyl's O, the nearest metal to any H on metal and, where electrons are trapped, the nearby metal or pair of metals whose spheres gain most s electrons in r²SCAN. Beside an H, those must also match the metals that hold the electrons in our DFT code. If that leaves no O or no metal, the most changed one is added, which is that within 4 Å whose 1s level the defect moves most, up or down. In, Ga and Zn count as bonded to O within 2.65, 2.35 and 2.5 Å, and to H within 2.45, 2.2 and 2.25, and H to O within 1.3.", "film's_making": "The film is modelled by 8 cubic, periodic and stoichiometric cells of 171 atoms, with no surface and no hydrogen of their own. A learned potential cooled each from a melt, at 10 K/ps from 1,900 to 700 K, at no pressure. r²SCAN relaxed the cells to zero pressure, though a cube keeps a shear stress of about 1 GPa, and aged them: it put a vacancy (neutral, and +2) or a proton at each O, or a hydride beside each metal atom, relaxed, undid that and relaxed again, and kept any form that was over 0.04 eV lower with no O–O or metal–metal bond. A wider search can still find lower ones. A sputtered or ALD film isn't made so, and its structure may differ.", "known_errors": "Against PySCF's r²SCAN with all electrons in 11 small molecules, the gradients at In, Ga and Zn were on average 10 to 12% too small with the usual potentials, and 2 to 4% with semicore ones, which free the next s and p shells. With either they were about 4% too small at O, and 3% too large at H. In four cells of amorphous InGaZnO₄, semicore potentials raised In's by 10%, Ga's by 9% and Zn's by 4%. No value here is corrected for that. In five defects' cells with the usual potentials, a cutoff of 600 eV or four k-points moved an element's in r²SCAN by under 1% on average. No larger cell was tried, and no second code has repeated a film.", "lab_check": "Against seven measured couplings of Zn, Ga and O in crystalline oxides and hydroxides, r²SCAN's median miss was 20%, which misses our bar of 15%, LAK's 20% and HSE06's 18%. r²SCAN's were 20 to 26% too small at three Ga, 43% at the one Zn, and up to 17% too large at three O. With semicore potentials, which we tried afterwards, its median miss was 18%. We found none at In or H, or in a film.", "series": "Quadrupole couplings: added H atoms in amorphous In–Ga–Zn oxide (In:Ga:Zn = 1:2:1)", "cell": {"name": "cell 7, site 159", "atoms_with_no_defect": "In18 Ga36 Zn18 O99", "side_Å": 12.81, "film's_density_g/cm³": 5.66}, "charge": "−1", "hydrogen_is": "H on metal", "atoms_within_4_Å_of_the_defect_or_described_below,_by_their_numbers_in_this_cell,_xyz_in_Å": "H 171: 0.00 0.00 0.00; Ga 30: 0.07 0.52 1.47; Zn 55: 0.51 -2.14 -0.23; O 162: 0.42 0.27 -2.55; Zn 67: -1.45 0.58 -2.08; O 141: 1.74 -1.73 1.18; O 117: -2.68 -0.52 0.48; O 121: 1.79 1.13 1.89; O 83: -0.97 2.09 1.73; O 159: -0.61 -0.63 2.78; O 106: -1.23 -2.62 0.67; O 124: 0.55 2.86 -0.74; O 163: 0.07 -2.39 -2.03; Ga 31: 1.10 1.92 -2.22; Ga 45: -2.08 -1.49 2.00; Zn 57: -2.45 -2.17 -0.77; O 169: -2.21 2.29 -1.55; O 78: -2.39 -1.01 -2.44; In 15: 3.19 -0.35 1.72; In 11: -1.39 3.42 0.09; Ga 25: 1.29 -1.52 -3.11; O 148: 2.89 -1.90 -1.95", "about_this_form": ["This form came from a search for H on metal, which usually isn't the lowest at this charge: in r²SCAN a hydroxyl beside a metal–metal bond is often lower.", "The film doesn't go back once this defect is undone, so its changes include a lasting rearrangement."], "nuclei": [{"nucleus": "²H of atom 171", "is": "an H on metal", "neighbours_(and_how_many_O_each_metal_has)": "Ga at 1.56 Å (3 O), Zn at 2.21 Å (3 O); nearest O at 2.59 and 2.72 Å", "C_Q_MHz": {"r²SCAN": 0.073, "LAK": 0.076, "HSE06": 0.073}, "η": {"r²SCAN": 0.16, "LAK": 0.16, "HSE06": 0.17}}, {"nucleus": "¹⁷O of atom 162", "is": "the most changed O within 4 Å", "neighbours_(and_how_many_O_each_metal_has)": "Ga at 1.82 Å (4 O), Zn at 1.95 Å (3 O), Ga at 2.07 Å (6 O)", "from_the_defect_Å": 2.59, "in_the_perfect_film": "Ga at 1.93 Å (4 O), Ga at 1.95 Å (4 O), Zn at 2.02 Å (4 O), Zn at 2.15 Å (4 O)", "moved_from_there_Å": 1.94, "in_the_perfect_film_in_r²SCAN": {"C_Q_MHz": -4.2, "η": 0.21}, "C_Q_MHz": {"r²SCAN": 5.44, "LAK": 5.1, "HSE06": 5.6}, "η": {"r²SCAN": 0.67, "LAK": 0.69, "HSE06": 0.67}}, {"nucleus": "⁷¹Ga of atom 30", "is": "the nearest metal to an H on metal", "neighbours": "O at 1.86, 1.87 and 1.90 Å; H at 1.56 Å; nearest metal Ga at 2.99 Å", "from_the_defect_Å": 1.56, "in_the_perfect_film": "O at 1.82, 1.85, 1.87 and 1.93 Å; nearest metal Ga at 2.88 Å", "moved_from_there_Å": 0.4, "in_the_perfect_film_in_r²SCAN": {"C_Q_MHz": -11.0, "η": 0.28}, "C_Q_MHz": {"r²SCAN": -20.1, "LAK": -20.0, "HSE06": -20.4}, "η": {"r²SCAN": 0.67, "LAK": 0.67, "HSE06": 0.67}}], "other_atoms_within_4_Å": {"columns": "the atom (and its neighbours), its distance from the defect in Å, C_Q in MHz in the perfect film in r²SCAN, the same here in r²SCAN, LAK and HSE06, and η here in r²SCAN", "rows": ["Zn 55 (3 O and 1 H, was 4 O) 2.21 -36.7 37.7 38.4 38.4 0.88", "Zn 67 (3 O, was 4 O) 2.60 -22.5 45.2 46.4 46.0 0.15", "O 141 (InGaZn) 2.72 5.81 5.48 5.16 5.65 0.31", "O 117 (Ga2Zn, was Ga2Zn2) 2.77 3.62 -4.44 -4.21 -4.60 0.65", "O 121 (InGa2) 2.84 3.84 5.07 4.60 5.34 0.65", "O 83 (InGa2) 2.88 5.75 5.90 5.50 6.13 0.25", "O 159 (Ga2Zn) 2.91 5.06 5.03 4.80 5.20 0.53", "O 106 (Ga2Zn2) 2.97 1.05 1.57 1.45 1.68 0.49", "O 124 (In2Ga) 3.01 5.23 5.36 4.91 5.62 0.47", "O 163 (InGaZn) 3.14 5.37 5.43 5.13 5.61 0.47", "Ga 31 (4 O) 3.14 -20.5 12.3 12.3 13.0 0.89", "Ga 45 (5 O) 3.25 14.8 12.4 12.7 12.8 0.33", "Zn 57 (5 O) 3.37 -22.1 23.9 24.4 24.0 0.51", "O 169 (InGaZn) 3.54 5.20 6.04 5.71 6.19 0.32", "O 78 (InZn3) 3.56 -2.51 -2.16 -2.07 -2.21 0.55", "In 15 (5 O) 3.64 -84 -84 -84 -92 0.69", "In 11 (6 O) 3.69 -124 -103 -102 -109 0.85", "Ga 25 (6 O, was 4 O) 3.70 -18.2 -29.7 -30.0 -30.8 0.31", "O 148 (InGaZn2, was InGaZn) 3.97 -3.81 4.75 4.54 4.87 0.52"]}, "run_times": ["r²SCAN ground state, with core levels and field gradients, in VASP, 2 runs (171 to 172 atoms): 662 to 913 s each on 16 vCPUs (AMD EPYC).", "LAK ground state, with core levels and field gradients, in VASP (172 atoms): 742 s on 16 vCPUs (Intel Xeon).", "HSE06 ground state, with core levels and field gradients, in VASP (172 atoms): 3,323 s on 16 vCPUs (Intel Xeon)."]}